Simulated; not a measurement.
{"material": "amorphous SiO₂/largely crystalline HfO₂ with an oxide layer of 75% Ra and 25% Ta", "family": "dipole layers between amorphous silica and largely crystalline hafnia", "design": {"dopant": "Ra", "codopant": "Ta", "share": 25}, "added_cations_1e14_per_cm2": {"Ra": 5.44, "Ta": 1.81}, "method": "Learned potentials made this structure. NEP89 quenched the two films, and PET-MAD relaxed them, and then, with every mass set to 25 u, melted the middle of the stack at 5000 K, held it at 3200 K for 4.5 ps, cooled it to 1400 K in 9 ps and then to 100 K, and relaxed it. r²SCAN at 500 eV (PAW, Γ point, dipole correction) then relaxed it for up to 12 steps, towards 0.12 eV/Å. Atoms tagged 0 stayed where the potentials put them, and those tagged 2 moved as one body. The undoped stacks' and crystalline oxides' values were calculated beforehand in the DFT code, with the same PAW files. A threshold shift is the vacuum step of a blank, which is the same stack with a layer of HfO₂, less this stack's.", "check_against_measurements": "This method missed its check: for six elements, differences between mean shifts were 0.32 V off, where 0.25 was allowed and predicting no change gives 0.44. That supports a large change's direction, and not its size. The other quantities are unchecked. No measured shift was compared for Ra.", "limits": "There is no silicon channel, gate metal or fixed charge, and the layer was put at the interface by hand. The potentials have no explicit long-range electrostatics. PET-MAD's energies favour large dipoles more than r²SCAN's do, so it probably exaggerates differences between layers. The slab's free faces can set its gap. The melt's height is fixed by an assumed volume for each oxide, which the added thickness mostly repeats.", "note": "This is one small glass. Its step scatters from glass to glass by 0.6 to 1.2 V, depending on the layer, so only the mean of many is a prediction. A state's shares are as the DFT code divides it among the atoms, and another division would give other shares.", "zero_of_the_shifts": "The blank only adds HfO₂ to HfO₂, which should shift nothing, yet its vacuum step lies 0.26 ± 0.05 V from that of the stack with no layer, for an unknown cause. So the zero of these shifts is unsure by about that much, and those from the blank were mostly more negative than the measured ones.", "threshold_shift_of_all_cells_V": {"mean": -0.951, "standard_error": 0.089, "cells": 128, "mean_from_the_stack_with_no_layer": -0.686}, "r2SCAN": {"vacuum_step_hafnia_less_silica_eV": 0.713, "slab_gap_eV": 2.739, "highest_filled_state_shares": {"Si": 0.0, "O": 0.91, "Hf": 0.03, "Ra": 0.06, "Ta": 0.0}, "lowest_empty_state_shares": {"Si": 0.03, "O": 0.45, "Hf": 0.0, "Ra": 0.02, "Ta": 0.5}, "threshold_shift_V": -2.545, "largest_force_left_eV_per_angstrom": 0.101, "dopants": {"Ra": {"effective_coordination_number": 5.39, "oxygen_bond_angstrom": 2.728, "share_of_its_oxygens_on_Si": 0.15, "share_of_its_oxygens_on_Hf": 0.7}, "Ta": {"effective_coordination_number": 3.88, "oxygen_bond_angstrom": 1.84, "share_of_its_oxygens_on_Si": 0.43, "share_of_its_oxygens_on_Hf": 0.0}}, "Si_O_Si_bridges": 45, "oxygens_on_one_Si": 6, "O_O_bonds": 0}, "structure_from_the_learned_potentials": {"cell_angstrom": [10.5, 10.5, 30.0], "elements": "Si O O O O Si O Si O O O O O O O O Si O O O O Si Si O Si Si Si Si O O O O O O O O O Si O O O Si Si O O O Si O Si Si Si Si O O Si O O O O O O O Si Si O O Si Si O Si O O Hf O O O Hf O O Hf O Hf Hf Hf O O O Hf Hf Hf O O O O O O O O O O O Hf O Hf Hf O O O Hf Hf O Hf O Hf O O O O O Hf Hf O O O O O Hf O O O O Hf Hf O Hf O O O O O O O Hf Hf Ra Ta O O O O Ra O O Ra Ta Ra O O Ra Ra O O O", "tags": "1111100110011010000000000111011101111111110010011001101101101011000000012121111111212112121212121221222211211111112122222122211122122111222212221111111111111111111", "positions_angstrom": [[0.977, 0.082, 13.232], [5.439, 3.39, 10.514], [0.888, 1.737, 13.195], [1.665, 3.879, 11.602], [4.143, 10.184, 10.477], [8.188, 0.898, 6.767], [1.486, 5.811, 5.118], [2.826, 0.382, 11.032], [3.511, 5.69, 11.55], [5.612, 6.841, 7.114], [10.018, 4.666, 8.377], [7.964, 3.204, 9.807], [7.701, 9.371, 12.431], [2.063, 1.444, 7.738], [8.945, 9.034, 10.157], [3.98, 1.221, 5.789], [5.26, 0.381, 6.36], [0.76, 6.857, 7.433], [5.217, 0.581, 7.96], [10.128, 4.132, 5.871], [8.543, 2.496, 7.093], [6.962, 6.324, 7.913], [1.515, 7.2, 6.027], [6.756, 0.891, 5.955], [4.861, 9.972, 9.068], [1.938, 5.433, 11.196], [9.137, 2.206, 10.342], [0.542, 3.172, 12.54], [9.312, 0.175, 5.792], [3.276, 1.932, 11.142], [7.161, 4.936, 11.741], [1.072, 6.303, 12.275], [3.102, 7.544, 6.241], [10.277, 9.946, 12.328], [5.353, 5.837, 13.528], [7.425, 9.878, 17.238], [6.307, 9.451, 9.671], [1.096, 5.697, 13.797], [1.633, 0.086, 10.0], [10.246, 1.637, 9.274], [6.558, 5.452, 9.242], [6.986, 5.504, 13.262], [1.259, 4.335, 5.831], [4.125, 8.691, 8.375], [1.583, 5.773, 9.695], [7.865, 5.227, 7.047], [2.407, 1.551, 6.107], [0.586, 6.652, 14.935], [4.646, 2.599, 11.668], [0.943, 5.465, 8.254], [9.067, 4.085, 7.126], [7.759, 9.149, 9.033], [8.43, 0.925, 11.084], [0.387, 9.993, 7.657], [8.927, 9.922, 11.48], [7.861, 6.687, 13.722], [1.448, 0.438, 5.412], [9.766, 3.032, 11.59], [8.228, 6.191, 17.364], [7.754, 7.709, 8.346], [2.757, 5.379, 14.059], [8.077, 10.421, 8.112], [6.813, 4.267, 10.31], [4.003, 5.14, 13.0], [0.643, 8.482, 5.474], [5.111, 9.277, 6.035], [0.287, 9.986, 6.034], [4.492, 8.036, 6.919], [2.027, 2.975, 5.374], [0.948, 0.635, 8.658], [1.867, 4.512, 7.334], [0.342, 4.222, 13.789], [8.639, 9.756, 23.344], [2.34, 9.642, 17.531], [4.758, 9.75, 24.83], [6.251, 2.756, 21.051], [10.302, 0.973, 20.767], [6.225, 9.802, 20.739], [8.995, 1.104, 19.182], [2.736, 6.325, 19.298], [6.271, 6.142, 20.915], [5.265, 7.984, 20.741], [0.804, 0.995, 24.441], [2.423, 9.664, 19.569], [7.524, 1.008, 23.061], [1.218, 4.954, 19.596], [8.856, 2.857, 16.46], [6.056, 1.002, 24.454], [7.693, 6.076, 19.243], [3.396, 6.241, 23.35], [3.725, 9.751, 21.212], [1.949, 9.743, 24.868], [8.896, 2.728, 21.235], [4.758, 6.244, 24.832], [3.704, 6.221, 21.168], [1.95, 6.24, 24.868], [6.394, 1.184, 19.043], [7.203, 6.256, 24.882], [1.953, 2.741, 24.868], [1.389, 7.748, 19.698], [4.808, 4.5, 22.866], [0.806, 7.993, 24.445], [4.804, 0.998, 22.869], [0.805, 4.493, 24.444], [2.43, 2.688, 19.487], [0.926, 2.738, 20.912], [4.761, 2.752, 24.823], [9.364, 8.58, 18.932], [7.634, 2.701, 19.578], [10.175, 8.211, 20.692], [0.938, 9.783, 21.047], [5.08, 1.003, 20.772], [3.968, 8.066, 19.198], [10.233, 4.378, 20.788], [10.051, 1.007, 22.857], [3.695, 2.754, 21.214], [10.056, 8.001, 22.861], [4.808, 7.992, 22.872], [10.008, 9.756, 24.815], [6.055, 4.503, 24.456], [8.641, 6.256, 23.35], [6.477, 4.386, 19.015], [7.526, 8.004, 23.064], [7.204, 2.754, 24.876], [7.201, 9.754, 24.873], [8.882, 9.804, 21.192], [5.103, 4.478, 20.78], [5.491, 9.743, 14.324], [2.277, 0.993, 23.053], [10.01, 6.251, 24.823], [9.187, 6.299, 20.92], [8.639, 2.757, 23.345], [3.394, 9.744, 23.351], [1.237, 0.931, 19.266], [7.728, 9.795, 19.192], [2.677, 6.218, 17.304], [10.053, 4.504, 22.86], [2.282, 7.991, 23.06], [7.526, 4.51, 23.066], [2.278, 4.492, 23.055], [9.033, 4.26, 19.191], [10.012, 2.752, 24.817], [6.057, 8.0, 24.459], [3.394, 2.744, 23.346], [0.095, 4.937, 17.071], [7.558, 2.633, 15.242], [3.789, 4.408, 19.218], [2.14, 2.931, 17.504], [7.892, 1.035, 14.213], [7.274, 4.146, 14.198], [4.386, 4.346, 16.738], [5.59, 1.41, 12.27], [5.966, 2.284, 16.003], [0.375, 0.895, 16.894], [6.553, 0.121, 13.218], [4.999, 0.068, 17.06], [3.723, 1.017, 19.263], [6.765, 7.901, 19.22], [8.558, 8.082, 15.711], [2.727, 8.151, 15.55], [2.399, 10.266, 12.463], [0.969, 9.985, 14.685], [4.31, 3.545, 12.943]]}, "structure_after_r2SCAN": {"cell_angstrom": [10.5, 10.5, 30.0], "elements": "Si O O O O Si O Si O O O O O O O O Si O O O O Si Si O Si Si Si Si O O O O O O O O O Si O O O Si Si O O O Si O Si Si Si Si O O Si O O O O O O O Si Si O O Si Si O Si O O Hf O O O Hf O O Hf O Hf Hf Hf O O O Hf Hf Hf O O O O O O O O O O O Hf O Hf Hf O O O Hf Hf O Hf O Hf O O O O O Hf Hf O O O O O Hf O O O O Hf Hf O Hf O O O O O O O Hf Hf Ra Ta O O O O Ra O O Ra Ta Ra O O Ra Ra O O O", "tags": "1111100110011010000000000111011101111111110010011001101101101011000000012121111111212112121212121221222211211111112122222122211122122111222212221111111111111111111", "positions_angstrom": [[0.968, 0.27, 13.254], [5.513, 3.424, 10.541], [0.951, 1.92, 13.188], [1.715, 4.004, 11.536], [4.129, 10.22, 10.456], [8.188, 0.898, 6.767], [1.486, 5.811, 5.118], [2.835, 0.453, 11.035], [3.6, 5.791, 11.476], [5.612, 6.841, 7.114], [10.018, 4.666, 8.377], [8.025, 3.31, 9.782], [7.709, 9.544, 12.494], [2.063, 1.444, 7.738], [8.914, 9.099, 10.206], [3.98, 1.221, 5.789], [5.26, 0.381, 6.36], [0.76, 6.857, 7.433], [5.217, 0.581, 7.96], [10.128, 4.132, 5.871], [8.543, 2.496, 7.093], [6.962, 6.324, 7.913], [1.515, 7.2, 6.027], [6.756, 0.891, 5.955], [4.861, 9.972, 9.068], [2.015, 5.556, 11.162], [9.181, 2.297, 10.334], [0.607, 3.348, 12.528], [9.312, 0.175, 5.792], [3.308, 2.002, 11.077], [7.236, 5.05, 11.73], [1.173, 6.471, 12.208], [3.102, 7.544, 6.241], [10.291, 10.166, 12.282], [5.44, 5.949, 13.474], [8.119, 10.387, 17.338], [6.298, 9.437, 9.652], [1.216, 5.921, 13.76], [1.65, 0.114, 9.989], [10.264, 1.675, 9.241], [6.552, 5.474, 9.232], [7.089, 5.656, 13.264], [1.259, 4.335, 5.831], [4.125, 8.691, 8.375], [1.629, 5.839, 9.644], [7.865, 5.227, 7.047], [2.407, 1.551, 6.107], [0.76, 6.892, 14.898], [4.658, 2.666, 11.679], [0.943, 5.465, 8.254], [9.067, 4.085, 7.126], [7.764, 9.151, 9.056], [8.412, 1.034, 11.022], [0.387, 9.993, 7.657], [8.905, 10.052, 11.505], [7.927, 6.881, 13.703], [1.448, 0.438, 5.412], [9.838, 3.123, 11.559], [8.789, 6.707, 17.544], [7.754, 7.709, 8.346], [2.864, 5.589, 14.006], [8.077, 10.421, 8.112], [6.86, 4.333, 10.344], [4.082, 5.277, 12.954], [0.643, 8.482, 5.474], [5.111, 9.277, 6.035], [0.287, 9.986, 6.034], [4.492, 8.036, 6.919], [2.027, 2.975, 5.374], [0.948, 0.635, 8.658], [1.867, 4.512, 7.334], [0.436, 4.45, 13.724], [9.224, 10.274, 23.487], [2.829, 10.074, 17.659], [5.344, 10.267, 24.973], [6.778, 3.254, 21.222], [10.86, 1.482, 20.908], [6.783, 10.286, 20.913], [9.549, 1.645, 19.339], [3.273, 6.817, 19.392], [6.81, 6.642, 21.048], [5.826, 8.481, 20.875], [1.39, 1.512, 24.584], [2.952, 10.152, 19.705], [8.109, 1.525, 23.204], [1.729, 5.514, 19.736], [9.31, 3.174, 16.32], [6.641, 1.52, 24.598], [8.237, 6.539, 19.39], [3.982, 6.758, 23.493], [4.278, 10.259, 21.353], [2.535, 10.26, 25.012], [9.449, 3.24, 21.393], [5.344, 6.762, 24.975], [4.256, 6.718, 21.294], [2.536, 6.757, 25.012], [6.969, 1.626, 19.239], [7.789, 6.774, 25.026], [2.539, 3.259, 25.011], [1.972, 8.25, 19.902], [5.394, 5.018, 23.01], [1.392, 8.511, 24.588], [5.39, 1.515, 23.012], [1.391, 5.01, 24.587], [2.967, 3.142, 19.59], [1.468, 3.257, 21.005], [5.347, 3.27, 24.967], [10.05, 9.257, 19.071], [8.15, 3.195, 19.762], [10.751, 8.732, 20.835], [1.503, 10.295, 21.224], [5.633, 1.482, 20.908], [4.547, 8.572, 19.315], [10.78, 4.899, 20.917], [10.637, 1.524, 23.0], [4.238, 3.26, 21.339], [10.641, 8.519, 23.005], [5.394, 8.51, 23.015], [10.594, 10.274, 24.958], [6.64, 5.02, 24.6], [9.227, 6.774, 23.493], [7.006, 4.87, 19.184], [8.112, 8.522, 23.207], [7.79, 3.271, 25.02], [7.786, 10.271, 25.017], [9.441, 10.318, 21.346], [5.616, 4.978, 20.89], [5.587, 9.935, 14.549], [2.863, 1.51, 23.196], [10.595, 6.768, 24.966], [9.738, 6.823, 21.048], [9.225, 3.274, 23.489], [3.98, 10.261, 23.494], [1.779, 1.4, 19.421], [8.304, 10.303, 19.316], [3.124, 6.712, 17.407], [10.638, 5.022, 23.004], [2.867, 8.509, 23.203], [8.111, 5.027, 23.209], [2.863, 5.01, 23.198], [9.563, 4.738, 19.341], [10.597, 3.27, 24.96], [6.643, 8.517, 24.602], [3.98, 3.262, 23.489], [0.569, 5.239, 17.18], [7.838, 2.895, 15.333], [4.313, 4.911, 19.31], [2.586, 3.402, 17.647], [7.878, 1.272, 14.257], [7.375, 4.319, 14.206], [4.663, 4.73, 16.739], [5.538, 1.466, 12.338], [6.38, 2.7, 16.357], [0.628, 1.12, 17.135], [6.582, 0.281, 13.349], [5.515, 0.324, 17.313], [4.281, 1.495, 19.383], [7.366, 8.414, 19.374], [8.941, 8.399, 15.654], [2.949, 8.551, 15.609], [2.389, 10.399, 12.48], [0.896, 10.193, 14.71], [4.304, 3.664, 12.902]]}, "run_times": ["melt and quench of 2 cells with the learned potential PET-MAD, 64 runs (163 atoms): 2,093 to 5,482 s each on 4 vCPUs (AMD EPYC, Intel Xeon).", "r²SCAN relaxation, 128 runs (163 atoms): 359 to 2,235 s each on 16 vCPUs (AMD EPYC, Intel Xeon).", "HSE06 single point, 4 runs (163 atoms): 521 to 1,198 s each on 16 vCPUs (AMD EPYC, Intel Xeon)."]}